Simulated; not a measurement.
{"formula": "NaMn6(P3O10)(P2O7)2", "space_group": "P2_1/m", "property": "a calculation that gave no result", "of": {"calculation": "magnetocrystalline anisotropy", "settings": {"functional": "r2SCAN", "self-consistent": false}}, "method": {"name": "magnetocrystalline anisotropy, for the crystal as relaxed in r²SCAN+U (U = 1.7 eV on Mn)", "program": "dft"}, "notes": ["The remaining notes are on the crystal's structure and ground state.", "In our tests on oxides of divalent Mn or Ni, the gap in r²SCAN with a U was mostly too narrow, by up to 1.8 eV.", "r²SCAN+U can choose the wrong magnetic order, or give one to a crystal that really has none."], "caution": "The crystal's structure or ground state is in some doubt; see the notes after the results.", "structure": {"cell": {"a": 5.37, "b": 26.681, "c": 6.585, "beta": 107.34}, "sites": [["Na", "2e", 0.2301, 0.25, 0.4326], ["Mn", "4f", 0.1236, 0.6833, 0.2795], ["Mn", "4f", 0.1836, 0.5441, 0.6853], ["Mn", "4f", 0.2116, 0.0982, 0.0863], ["P", "2e", 0.4599, 0.25, 0.9132], ["P", "4f", 0.2463, 0.6679, 0.8064], ["P", "4f", 0.2884, 0.5245, 0.2048], ["P", "4f", 0.316, 0.1103, 0.6146], ["O", "2e", 0.1748, 0.25, 0.7871], ["O", "2e", 0.6464, 0.25, 0.781], ["O", "4f", 0.0673, 0.6651, 0.9473], ["O", "4f", 0.1187, 0.6943, 0.5989], ["O", "4f", 0.1265, 0.548, 0.9969], ["O", "4f", 0.1378, 0.5211, 0.367], ["O", "4f", 0.1422, 0.0956, 0.3943], ["O", "4f", 0.1545, 0.1224, 0.7651], ["O", "4f", 0.386, 0.6193, 0.7901], ["O", "4f", 0.4125, 0.0253, 0.1749], ["O", "4f", 0.4616, 0.0592, 0.7054], ["O", "4f", 0.4937, 0.6511, 0.3901], ["O", "4f", 0.4946, 0.7035, 0.9335]], "relaxed_in": "r²SCAN+U (U = 1.7 eV on Mn)", "starting_structure": "a measured one from the Crystallography Open Database"}, "ground_state": {"method": "r²SCAN+U", "program": "dft", "energy_above_hull_meV_per_atom": 0, "magnetic_order": "antiferromagnetic", "kind_of_order_is_decided_in_this_method": false}, "notes_on_the_results": {"notes": ["The anisotropy is not settled, since the spins' response to spin–orbit coupling comes out unstable. An unstable response may be the method's fault, or the calculated collinear order may be no minimum.", "The remaining notes are on the crystal's structure and ground state.", "The magnetic order is undecided, since the lowest states are too close to rank with confidence.", "The gap depends on the order: in r²SCAN+U and on the same k-points, another state, with a net moment of 5.0 μB per formula unit, has a gap that is 0.16 eV narrower."]}, "run_times": {"this_calculation": ["r²SCAN single point with force-theorem magnetic anisotropy, stopped by an error, 2 runs (76 atoms, 20 k-points, spin-polarised): 9.2 to 11 min each on 16 vCPUs.", "r²SCAN single point with force-theorem magnetic anisotropy, stopped by an error (76 atoms, 20 k-points, spin-polarised): 9.0 min on 32 vCPUs (AMD EPYC).", "Together these used 10 vCPU-hours."]}}